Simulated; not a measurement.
{"formula": "MgZrSe2", "space_group": "P6_3/mmc", "property": "infrared spectrum", "method": {"name": "r²SCAN, from the harmonic vibrations at Γ and the Born charges", "program": "dft", "known_error": "In our tests of r²SCAN on 200 measured infrared and Raman lines of 41 crystals, half of the frequencies were within 1.6% and nine in ten within 7%, soft ones worst, but no intensity was compared with a measurement."}, "notes": ["By symmetry, the optical modes are A1g + E1g + 2E2g, seen in Raman spectra alone; 2A2u + 2E1u, seen in infrared spectra alone; and 2B1g + 2B2u + 2E2u, seen in neither.", "Only a few kinds of bond are examined in naming a mode's motion, so it may also stretch others.", "The lines are at their harmonic, transverse frequencies. Stability away from Γ wasn't calculated. Intensities are areas, averaged over directions and for a mole of the formula as it's written. A relative one has the largest as 100, and is null where symmetry forbids the line. Brackets give the direction of the field that is absorbed. Only the main shares of the kinetic energy are given."], "structure": {"cell": {"a": 3.738, "c": 13.397}, "sites": [["Mg", "2a", 0, 0, 0], ["Zr", "2b", 0, 0, 0.25], ["Se", "4f", "1/3", "2/3", 0.1203]], "relaxed_in": "r²SCAN", "starting_structure": "a calculated one from the Open Quantum Materials Database"}, "values": {"infrared_active_lines": 4, "strongest_line_cm-1": 290, "its_intensity_km_per_mol": 473, "total_intensity_km_per_mol": 976, "highest_polar_longitudinal_frequency_cm-1": 346, "lines": [{"frequency_cm-1": 67, "symmetry": "E2g", "relative_intensity": null, "raman_active": true, "kinetic_energy": "Se 52%, Zr 48%"}, {"frequency_cm-1": 109, "symmetry": "E2u", "relative_intensity": null, "raman_active": false, "kinetic_energy": "Se 73%, Mg 27%"}, {"frequency_cm-1": 109, "symmetry": "B1g", "relative_intensity": null, "raman_active": false, "kinetic_energy": "Se 51%, Zr 49%"}, {"frequency_cm-1": 155, "symmetry": "B2u", "relative_intensity": null, "raman_active": false, "kinetic_energy": "Se 88%"}, {"frequency_cm-1": 156, "symmetry": "E1g", "relative_intensity": null, "raman_active": true, "kinetic_energy": "Se 100%"}, {"frequency_cm-1": 179, "symmetry": "E1u (⊥ c)", "relative_intensity": 36, "raman_active": false, "kinetic_energy": "Mg 56%, Zr 41%"}, {"frequency_cm-1": 199, "symmetry": "A1g", "relative_intensity": null, "raman_active": true, "kinetic_energy": "Se 100%"}, {"frequency_cm-1": 218, "symmetry": "E2u", "relative_intensity": null, "raman_active": false, "kinetic_energy": "Mg 73%, Se 27%", "motion": "stretches Mg–Se"}, {"frequency_cm-1": 219, "symmetry": "A2u (∥ c)", "relative_intensity": 16, "raman_active": false, "kinetic_energy": "Zr 60%, Se 39%", "motion": "stretches Zr–Se"}, {"frequency_cm-1": 221, "symmetry": "E2g", "relative_intensity": null, "raman_active": true, "kinetic_energy": "Zr 52%, Se 48%", "motion": "stretches Zr–Se"}, {"frequency_cm-1": 236, "symmetry": "B1g", "relative_intensity": null, "raman_active": false, "kinetic_energy": "Zr 51%, Se 49%", "motion": "stretches Zr–Se"}, {"frequency_cm-1": 238, "symmetry": "E1u (⊥ c)", "relative_intensity": 54, "raman_active": false, "kinetic_energy": "Se 39%, Mg 35%, Zr 26%", "motion": "stretches Mg–Se and Zr–Se"}, {"frequency_cm-1": 290, "symmetry": "A2u (∥ c)", "relative_intensity": 100, "raman_active": false, "kinetic_energy": "Mg 90%", "motion": "stretches Mg–Se"}, {"frequency_cm-1": 345, "symmetry": "B2u", "relative_intensity": null, "raman_active": false, "kinetic_energy": "Mg 88%", "motion": "stretches Mg–Se"}]}, "ground_state": {"method": "r²SCAN", "program": "dft", "energy_above_hull_meV_per_atom": 82, "magnetic_order": "none"}, "notes_on_the_results": {"notes": ["The Born charges, as means over directions and each element's atoms, are 2.56 for Mg, 0.12 for Zr and −1.34 for Se. A line's dipole needn't follow from the mean Born charges, since their principal values run from 2.15 to 3.38 for Mg and from −1.90 to −1.06 for Se.", "The remaining notes are on the crystal's structure and ground state.", "At its size, the gap in r²SCAN is typically 20 to 40% too narrow, by our tests, and can be under half the real one."]}, "run_times": {"this_property": ["r²SCAN DFPT Γ-point phonons, permittivity and Born charges with their ground state (8 atoms, 243 k-points, further k-points of its own for the field's response): 1.7 min on 16 vCPUs (Intel Xeon)."]}}